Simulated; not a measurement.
{"formula": "Cu3ScSe3", "space_group": "R-3", "property": "band gap under pressure", "method": {"name": "r²SCAN, from cells of slightly less and more volume with the shape and atoms relaxed, at 0 K", "program": "dft", "known_error": "In our tests of r²SCAN on nine mostly stiff crystals without moments, the gap's dE/d ln V was on average 1.0 eV from the measured one and its dE/dP 7 meV per GPa, though a soft crystal's error per GPa can be many times that."}, "notes": ["The remaining notes are on the crystal's structure and ground state.", "r²SCAN puts Cu's and Ag's filled d levels too high, so such a compound's gap is typically 0.6 to 1.1 eV too narrow, and can close."], "caution": "Some of these results are doubtful; see the notes after them.", "structure": {"cell": {"a": 6.813, "c": 19.297}, "sites": [["Cu", "18f", -0.0006, 0.3474, 0.1278], ["Sc", "6c", 0, 0, 0.3333], ["Se", "18f", 0.0011, 0.3297, 0.9221]], "relaxed_in": "r²SCAN", "starting_structure": "a calculated one from the Materials Project"}, "values": {"gap_slope_with_pressure_meV_per_GPa": -11.0, "gap_slope_with_log_volume_eV": 0.78, "least_direct_gap_slope_with_log_volume_eV": -0.2, "hydrostatic_bulk_modulus_GPa": 70.8}, "ground_state": {"method": "r²SCAN", "program": "dft", "energy_above_hull_meV_per_atom": 24, "band_gap_eV": 1.02, "magnetic_order": "none"}, "notes_on_the_results": {"notes": ["With 2% less and more volume (steps of 0.02 in ln V), and the shape and atoms relaxed, the pressure changes by +1.48 and −1.35 GPa, which is a bulk modulus of 70.8 GPa. Each 1% of volume changes a by 0.34% and c by 0.32%.", "The r²SCAN gap changes by −15 meV when squeezed and by +16 meV when stretched, so dE/d ln V is 0.78 eV and dE/dP is −11.0 meV per GPa.", "The least direct gap changes by +4 meV when squeezed and by −4 meV when stretched, so its dE/d ln V is −0.20 eV and its dE/dP is 2.8 meV per GPa.", "A slope of under 1 eV in the volume is within the method's error, so even its sign is unsure."]}, "run_times": {"this_property": ["r²SCAN relaxation in a fixed cell, 5 runs (14 atoms, 196 k-points): from 15 s (2 steps) to 25 s (5 steps) on 16 vCPUs (AMD EPYC), summing to 1.7 min.", "r²SCAN single point with band energies, 3 runs (14 atoms, 50 k-points): from 17 s (bands at 36 k-points) to 26 s (bands at 39 k-points) on 4 vCPUs (AMD EPYC), summing to 62 s.", "Together these used 32 vCPU-minutes."]}}